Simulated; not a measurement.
{"formula": "EuIr2P2", "space_group": "P3_221", "property": "a calculation that gave no result", "of": {"calculation": "the electrons' response", "settings": {"functional": "hse06"}}, "method": {"name": "the electrons' response in HSE06, for the crystal as relaxed in r²SCAN", "program": "dft"}, "notes": ["The remaining notes are on the crystal's structure and ground state.", "r²SCAN can make the volume of a compound of divalent Eu 5% too small.", "r²SCAN puts europium's filled 4f states too high, so the real gap may be much wider than r²SCAN's.", "The ground state's band edges weren't searched for again with spin–orbit coupling, so its gap with that may be too wide. The ground state's two gaps alone don't show whether spin–orbit coupling has inverted the bands.", "With spin–orbit coupling a gap in r²SCAN is usually too narrow, unless the bands are inverted, so it needn't be nearer the real one than the gap without.", "r²SCAN can choose the wrong magnetic order, or give one to a crystal that really has none."], "structure": {"cell": {"a": 6.679, "c": 7.08}, "sites": [["Eu", "3a", 0.3964, 0, "2/3"], ["Ir", "3a", 0.8687, 0, "2/3"], ["Ir", "3b", 0.4882, 0, "1/6"], ["P", "6c", 0.1194, 0.7797, 0.0433]], "relaxed_in": "r²SCAN", "starting_structure": "a calculated one from the Materials Project"}, "ground_state": {"method": "r²SCAN", "program": "dft", "energy_above_hull_meV_per_atom": 0, "magnetic_order": "antiferromagnetic"}, "notes_on_the_results": {"notes": ["It was stopped before it finished."]}, "run_times": {"this_calculation": ["HSE06 single point (30 atoms, 24 k-points, spin-polarised): 4.8 min on 16 vCPUs (Intel Xeon).", "HSE06 DFPT permittivity and Born charges with their ground state, unfinished (30 atoms, 24 k-points, spin-polarised): 10 h on 32 vCPUs (AMD EPYC).", "Together these used 321 vCPU-hours."]}}